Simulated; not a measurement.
{"formula": "Y3Ga5O12", "space_group": "Ia-3d", "property": "sound speeds, the Debye temperature, and rough estimates of the thermal conductivity", "method": {"name": "Christoffel's equation for sound, starting from the crystal as relaxed in rVV10", "program": "VASP 6.6.1", "run_in": "rVV10", "by_quantity": ["Debye temperature, longitudinal speed of sound, transverse speed of sound: rVV10, from the elastic constants"], "in_general": "The elastic constants, from strained cells in the ground state's own method, give the speeds and the Debye temperature. Cahill's model gives the conductivity of a glass, and Slack's formula a rough one for the crystal, with no scattering calculated and the anharmonicity guessed from Poisson's ratio. In our test on 51 measured crystals, with r²SCAN's elastic constants, Slack's was typically off by a factor of 2.6, either way. The ground state's own program gives the stresses. Our own scripts fit the elastic constants to them, and apply the published formulas."}, "values": {"longitudinal_sound_speed_of_a_polycrystal_in_km/s": 6.89, "shear_sound_speed_of_a_polycrystal_in_km/s": 3.79, "Debye_mean_of_the_sound_speeds_in_km/s": 4.23, "highest_sound_speed_in_any_direction_in_km/s": 6.96, "lowest_sound_speed_in_any_direction_in_km/s": 3.65, "acoustic_impedance_of_a_polycrystal_in_MRayl": 38.2, "Debye_temperature_from_the_elastic_constants_in_K": 548, "least_lattice_thermal_conductivity_at_300_K_by_Cahill's_model_in_W/(m_K)": 1.24, "lattice_thermal_conductivity_at_300_K_by_Slack's_formula_in_W/(m_K)": 3.1}, "structure": {"cell": {"a": 12.457}, "sites": [["Y", "24c", 0.125, 0, 0.25], ["Ga", "16a", 0, 0, 0], ["Ga", "24d", 0.375, 0, 0.25], ["O", "96h", 0.0269, 0.0565, 0.6504]], "relaxed_in": "rVV10", "starting_structure": "a measured one from the Crystallography Open Database"}, "notes_on_the_results": {"notes": ["Sound, from the elastic constants by VASP's rVV10: in a polycrystal 6.89 km/s lengthwise and 3.79 in shear, from a bulk modulus of 157 GPa, a shear modulus of 79.8 GPa and a density of 5.55 g/cm³. Its acoustic impedance is 38.2 MRayl.", "The three waves' speeds in km/s are 6.79, 3.89 and 3.89 along a. Over all directions they range from 3.65 to 6.96.", "Debye temperature: 548 K, from a mean speed of 4.23 km/s, which is over the single crystal's directions and weights the slowest waves most.", "Cahill's model gives 1.24 W/(m K) at 300 K for the conductivity that its lattice would have as a glass, which is roughly the least that it could have.", "Slack's formula gives 3.1 W/(m K) at 300 K, for 80 atoms in the primitive cell and a Grüneisen parameter of 1.67, which is only guessed from Poisson's ratio, 0.28. No scattering of phonons was calculated."]}, "run_times": {"this_calculation": ["The learned potential PET-OMat, finite-difference Hessian to precondition DFT's relaxation, 2 runs (80 atoms): 37 to 38 s each on 4 vCPUs (AMD EPYC).", "VASP, rVV10 relaxation in a fixed cell for the elastic constants, 2 runs (80 atoms, 3×3×3 k-mesh): 98 min (4 steps) and 2.4 h (7 steps) on 32 vCPUs.", "Together these used 128 vCPU-hours."]}}